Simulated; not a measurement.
{"formula": "Pt3In2As", "space_group": "Cmcm", "property": "optical response and colour of a metal", "method": {"name": "r²SCAN", "program": "dft", "known_error": "In our tests on 21 metals, its reflectance near 633 nm missed the measured one by 4 percentage points in the median, but by 19 to 28 in copper, TiN and AuAl₂, and in an earlier test by 38 in VN."}, "notes": ["The spectrum is that of independent particles, without local fields or spin–orbit coupling. The free electrons' damping isn't calculated, but taken as 0.1 eV. The transitions between bands are smeared by 0.1 eV, and their lifetimes, which would smooth peaks and dips, are left out.", "A reflectance is a flat surface's at normal incidence, and the colour is that of its mirror reflection in daylight. They and ε are means over polarisations. The film is free-standing and has that mean ε, and the sunlight is AM1.5G. The sphere is far smaller than the wavelength, and a value for a range is a mean over photon energy.", "The lowest plasmon is taken as the first energy at which ε₁ rises through zero with an ε₂ under 2, or under 5 if that zero is sharp. The strongest peak of energy loss can lie far higher. Over 8 eV ε₁ often grazes zero, so the plasmon can be many eV wide, and another zero could have counted. Its energy hasn't been tested against measurement."], "structure": {"cell": {"a": 12.185, "b": 6.863, "c": 5.491}, "sites": [["Pt", "4a", 0, 0, 0], ["Pt", "8e", 0.3555, 0, 0], ["In", "8g", 0.1792, 0.1555, 0.25], ["As", "4c", 0, 0.6885, 0.25]], "relaxed_in": "r²SCAN", "starting_structure": "a calculated one from the Alexandria database"}, "values": {"unscreened_plasma_energy_of_free_electrons_eV": 4.94, "least_unscreened_plasma_energy_over_polarisations_eV": 4.62, "polarisation_of_plasmon_and_onset": "none, as they are those of the mean ε", "lowest_plasmon_eV": 12.34, "interband_onset_eV": null, "reflectance_percent": {"450 nm": 50, "550 nm": 56, "633 nm": 60, "650 nm": 61}, "permittivity_at_633_nm": {"ε1": -6.1, "ε2": 13}, "interband_ε2": {"0.5 eV": 103, "0.75 eV": 51, "1 eV": 29, "1.25 eV": 30, "1.5 eV": 19, "2 eV": 13, "3 eV": 10, "5 eV": 7.6}, "plasmonic_quality_−ε1/ε2_at_633_nm": 0.46, "colour_CIELAB": {"L*": 80, "a*": 2, "b*": 6, "C*": 6}, "sunlight_absorbed_by_an_opaque_piece_percent": 36, "daylight_through_a_10_nm_film_percent": 33, "width_of_hyperbolic_range_eV": 0.0, "absorption_of_a_small_sphere_in_water_um2_per_um3": {"400 to 700 nm": 19, "700 to 1350 nm": 5.7}, "mean_interband_ε2_from_800_to_2500_nm": 41}, "ground_state": {"method": "r²SCAN", "program": "dft", "energy_above_hull_meV_per_atom": 44, "magnetic_order": "none"}, "notes_on_the_results": {"notes": ["The free electrons' plasma energy is 4.94 eV (5.1 along a, 5.1 along b and 4.6 along c). The mean ε₁ first rises through zero at 4.04 eV, but with an ε₂ of 8.8 that is too damped to count as a plasmon. The lowest zero that is sharp, or has little loss, is the plasmon at 12.34 eV.", "The mean ε₂ of the transitions between bands is already over 1 at 0.3 eV, the lowest energy that is looked at, so no onset is given. A clear window, in which it stays under 1 just above the plasmon, is looked for only where the plasmon lies under 5 eV.", "At 633 nm, by axis, ε is −10 + 15i along a, −16 + 12i along b and 7.9 + 12i along c. Depending on the polarisation, it reflects 66% along a, 76% along b and 40% along c, a contrast of 36 points.", "The absorption of a small sphere of it in water has no strong, clear peak between 0.5 and 5 eV, but rises to 65 μm² per μm³ by 5 eV. The sphere's plasmon needs ε₁ near −3.5 and a small ε₂.", "From 1.46 eV to 4.70 eV, ε₁ is negative for one polarisation and positive for another. But to count as hyperbolic it has to be larger in size than ε₂ in both, and no such range is 0.05 eV wide. Within that stretch it comes nearest at 1.92 eV, where ε is −11 + 16i along a, −17 + 13i along b and 7.6 + 11i along c."]}, "run_times": {"this_property": ["r²SCAN single point with independent-particle optics (12 atoms, 280 k-points, 140-point k-mesh for the optics, 195 bands, k·p interpolation between the k-points): 3.6 min on 4 vCPUs (Intel Xeon)."]}}